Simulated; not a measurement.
{"film": "amorphous In–Ga–Zn oxide (In:Ga:Zn = 4:1:1)", "defect": "an oxygen vacancy", "method": "Plane-wave PAW DFT in VASP 6.6.1, with the potentials In_d, Ga_d_GW, Zn, O and H, at 450 eV, in a periodic amorphous cell of about 72 metal atoms, made self-consistent at the one k-point (¼, ¼, ¼). Each run begins with a rough one in PBEsol, which in a charged cell gives a BRMIX warning, as it starts from neutral atoms. Every run is a single point at a structure that r²SCAN relaxed in our DFT code, in a cell that a learned potential had quenched. A defect's structure is a minimum from a search about one site. It needn't be the lowest there, nor its charge the stable one. The cell has one defect for about 100 O, and a uniform background cancels any charge. Its O are matched to the perfect film's by the least movement, which also names any vacant site, and a distance from the defect is from the nearest of that site and its H. The O K edge is the absorption of X-rays by one O's 1s electron, in the dipole approximation, as the mean of three polarisations. The cell is made self-consistent, without spin, with a whole 1s electron or half of one taken from that O and from the cell, in the meta-GGA r²SCAN or LAK. With that density held, the empty levels are found at four special k-points. A line's energy is its level, plus the cost in total energy of the whole hole in the same functional, plus one constant for each method, which puts crystalline ZnO's highest peak at 537.6 eV, the median of seven published spectra, which span 1.1 eV. Lines are Gaussians, 1 eV wide at half height, and there are no vibrations or excitations of a second electron. Everything is for 528 to 548 eV. The edge is where the cross-section first reaches 0.25 Mb, the mean energy is weighted by it, and a peak is a maximum that stands out by 3% of the highest. An initial-state shift is the depth of r²SCAN's 1s level with no hole, less the mean in the perfect cell. For that, the levels of the half of the atoms that lie furthest from the defect are aligned with the perfect cell's. The O is the hydroxyl's, or at a vacancy the one within 4 Å whose level the vacancy changes most, up or down. It's compared with the O at the same site of the perfect film. A film's spectrum would be the mean over all its O. In, Ga and Zn count as bonded to O within 2.65, 2.35 and 2.5 Å, and to H within 2.45, 2.2 and 2.25, and H to O within 1.3.", "film's_making": "The film is modelled by 7 cubic, periodic and stoichiometric cells of 174 atoms, with no surface and no hydrogen of their own. A learned potential cooled each from a melt, at 10 K/ps from 1,900 to 700 K, at no pressure. 1 more of this film's cells was dropped for beginning to crystallise. r²SCAN relaxed the cells to zero pressure, though a cube keeps a shear stress of about 1 GPa, and aged them: it put a vacancy (neutral, and +2) or a proton at each O, or a hydride beside each metal atom, relaxed, undid that and relaxed again, and kept any form that was over 0.04 eV lower with no O–O or metal–metal bond. A wider search can still find lower ones. A sputtered or ALD film isn't made so, and its structure may differ.", "known_errors": "At three sites in r²SCAN with a whole hole, a 3×3×3 mesh in place of the four k-points changed the cross-section by 1% on average, and moved the edge and peaks by at most 0.1 eV, though a faint peak can come or go. No larger cell was tried, and no second code has repeated a spectrum.", "lab_check": "Six measured peaks of crystalline β-Ga₂O₃, In₂O₃ and Mg(OH)₂ were compared with our nearest ones. On the scale that we had fixed beforehand, from the highest peaks of ZnO and MgO, r²SCAN's with a whole hole were 1.0 eV off on average, or 30% of the peaks' spacing, which misses our bar of 15%. That matched different peaks of MgO, so after seeing the spectra we set the scale here on ZnO alone. On it the miss is 0.5 eV (15%) with a whole hole in either functional, which is no fresh test. Half a hole does as well on the oxides, but gives no separate first peak in the hydroxide. The heights weren't checked, and we found no measured spectrum of a film like these or of a defect.", "series": "O K edges: oxygen vacancies in amorphous In–Ga–Zn oxide (In:Ga:Zn = 4:1:1)", "cell": {"name": "cell 4, site 160", "atoms_with_no_defect": "In48 Ga12 Zn12 O102", "side_Å": 13.05, "film's_density_g/cm³": 6.37}, "charge": "0", "metals_about_the_vacant_site_in_the_perfect_film": "In3Ga", "atoms_within_4_Å_of_the_defect_or_described_below,_by_their_numbers_in_this_cell,_xyz_in_Å": "the vacant site: 0.00 0.00 0.00; Ga 57: -0.47 -0.52 1.31; In 6: -0.06 -0.94 -1.53; In 41: -1.44 1.68 -0.50; O 152: -2.02 0.54 1.27; O 114: 2.63 0.14 -0.04; O 135: 0.58 0.41 2.63; O 101: 0.32 2.73 0.42; O 161: -0.82 1.04 -2.45; In 26: 1.94 1.57 1.33; O 90: -0.51 -2.28 1.77; O 150: 1.79 -1.18 -2.50; O 140: -0.50 -3.09 -1.25; O 109: -3.16 0.29 -1.22; O 123: 2.00 -3.06 0.09; In 34: 3.17 -1.77 -1.00", "about_this_form": ["In r²SCAN this form's highest filled level lies 0.3 to 0.7 eV under the conduction edge. "], "O": "atom 140", "is": "the most changed O within 4 Å", "neighbours_(and_how_many_O_each_metal_has)": "Ga at 1.82 Å (4 O), Zn at 1.85 Å (4 O), In at 2.22 Å (4 O)", "from_the_defect_Å": 3.37, "in_the_perfect_film": "Ga at 1.84 Å (4 O), Zn at 1.87 Å (4 O), In at 2.15 Å (5 O)", "moved_from_there_Å": 0.13, "initial-state_shift_in_r²SCAN_eV": 0.05, "of_which_the_change_from_the_perfect_film_eV": -0.25, "absorption_in_the_perfect_film": {"cross-section_in_Mb_at_every_0.5_eV_from_528_eV": {"r²SCAN, whole hole": "0.00 0.00 0.00 0.00 0.00 0.00 0.02 0.08 0.23 0.52 0.94 1.06 0.87 0.83 0.88 0.83 0.75 0.74 0.75 0.68 0.57 0.55 0.58 0.54 0.51 0.52 0.52 0.46 0.41 0.40 0.40 0.39 0.38 0.37 0.37 0.39 0.42 0.44 0.47 0.46 0.42", "r²SCAN, half a hole": "0.00 0.00 0.00 0.00 0.00 0.02 0.06 0.12 0.21 0.39 0.68 0.94 0.97 0.92 0.94 0.96 0.93 0.90 0.93 0.83 0.72 0.72 0.71 0.67 0.67 0.69 0.62 0.55 0.52 0.50 0.47 0.45 0.44 0.44 0.44 0.46 0.48 0.53 0.55 0.52 0.46", "LAK, whole hole": "0.00 0.00 0.00 0.00 0.00 0.01 0.03 0.09 0.25 0.57 0.98 1.03 0.82 0.81 0.85 0.81 0.74 0.71 0.72 0.65 0.54 0.53 0.55 0.53 0.50 0.50 0.50 0.45 0.39 0.39 0.39 0.38 0.37 0.37 0.38 0.39 0.42 0.43 0.45 0.45 0.41"}, "peaks_in_eV_(and_Mb)": {"r²SCAN, whole hole": "533.3 (1.07), 535.0 (0.88), 547.2 (0.47)", "r²SCAN, half a hole": "533.8 (0.99), 535.5 (0.96), 536.9 (0.93), 547.0 (0.55)", "LAK, whole hole": "533.3 (1.07), 535.0 (0.85), 539.1 (0.56), 547.2 (0.46)"}, "edge_eV": {"r²SCAN, whole hole": 532.05, "r²SCAN, half a hole": 532.13, "LAK, whole hole": 531.99}, "mean_energy_eV": {"r²SCAN, whole hole": 538.74, "r²SCAN, half a hole": 539.02, "LAK, whole hole": 538.7}}, "absorption_with_the_defect": {"cross-section_in_Mb_at_every_0.5_eV_from_528_eV": {"r²SCAN, whole hole": "0.00 0.00 0.00 0.00 0.01 0.04 0.09 0.16 0.32 0.63 0.81 0.78 0.78 0.84 0.86 0.80 0.74 0.78 0.76 0.64 0.57 0.60 0.60 0.53 0.48 0.50 0.49 0.42 0.39 0.41 0.41 0.40 0.38 0.38 0.40 0.44 0.47 0.50 0.49 0.45 0.43", "r²SCAN, half a hole": "0.00 0.00 0.00 0.01 0.04 0.07 0.12 0.19 0.34 0.50 0.65 0.80 0.87 0.88 0.91 0.88 0.87 0.95 0.95 0.81 0.72 0.75 0.73 0.66 0.66 0.66 0.55 0.49 0.50 0.49 0.47 0.44 0.43 0.44 0.47 0.51 0.55 0.58 0.55 0.51 0.49", "LAK, whole hole": "0.00 0.00 0.00 0.00 0.01 0.04 0.10 0.18 0.35 0.65 0.81 0.76 0.77 0.82 0.84 0.78 0.71 0.74 0.72 0.61 0.54 0.58 0.59 0.52 0.47 0.48 0.47 0.40 0.38 0.39 0.40 0.40 0.38 0.38 0.40 0.43 0.47 0.48 0.47 0.44 0.42"}, "peaks_in_eV_(and_Mb)": {"r²SCAN, whole hole": "533.1 (0.82), 534.9 (0.86), 536.7 (0.79), 538.7 (0.61), 540.7 (0.51), 546.7 (0.50)", "r²SCAN, half a hole": "535.0 (0.91), 536.7 (0.97), 546.5 (0.58)", "LAK, whole hole": "533.0 (0.81), 534.9 (0.84), 536.6 (0.74), 538.8 (0.59), 546.7 (0.48)"}, "edge_eV": {"r²SCAN, whole hole": 531.82, "r²SCAN, half a hole": 531.74, "LAK, whole hole": 531.77}, "mean_energy_eV": {"r²SCAN, whole hole": 538.81, "r²SCAN, half a hole": 539.0, "LAK, whole hole": 538.78}}, "change_from_the_perfect_film_eV": {"edge": {"r²SCAN, whole hole": -0.23, "r²SCAN, half a hole": -0.4, "LAK, whole hole": -0.22}, "mean energy": {"r²SCAN, whole hole": 0.07, "r²SCAN, half a hole": -0.02, "LAK, whole hole": 0.08}}, "run_times": ["r²SCAN ground state, with core levels and field gradients, in VASP, 2 runs (173 to 174 atoms): 635 to 749 s each on 16 vCPUs (AMD EPYC).", "r²SCAN single point with a core hole, and its absorption at that density, in VASP, 2 runs (173 to 174 atoms): 2,279 to 2,617 s each on 16 vCPUs (AMD EPYC, Intel Xeon).", "r²SCAN single point with half a core hole, and its absorption at that density, in VASP, 2 runs (173 to 174 atoms): 2,113 to 2,691 s each on 16 vCPUs (AMD EPYC).", "LAK single point with a core hole, and its absorption at that density, in VASP, 2 runs (173 to 174 atoms): 2,902 to 3,147 s each on 16 vCPUs (AMD EPYC, Intel Xeon).", "LAK ground state, with core levels and field gradients, in VASP, 2 runs (173 to 174 atoms): 736 to 1,085 s each on 16 vCPUs (Intel Xeon)."]}